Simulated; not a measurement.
{"formula": "MnSb3(PO4)6", "space_group": "P1", "property": "band gap and magnetic moments under pressure", "method": {"name": "r²SCAN+U (U = 1.7 eV on Mn), from cells of slightly less and more volume with the shape and atoms relaxed, at 0 K", "program": "dft", "known_error": "In our tests of r²SCAN on nine mostly stiff crystals without moments, the gap's dE/d ln V was on average 1.0 eV from the measured one and its dE/dP 7 meV per GPa, though a soft crystal's error per GPa can be many times that, and those tests say nothing of a magnet's slopes."}, "notes": ["The slopes leave out spin–orbit coupling, which can change them.", "The remaining notes are on the crystal's structure and ground state.", "In our tests on oxides, the gap in r²SCAN with a U missed measured ones by 0.5 eV on average, and was about as often too wide as too narrow.", "r²SCAN+U can choose the wrong magnetic order, or give one to a crystal that really has none.", "With a U, an order of the d orbitals can distort a crystal far more than it really does."], "caution": "The crystal's structure or ground state is in some doubt; see the notes after the results.", "structure": {"cell": {"a": 8.253, "b": 8.299, "c": 8.8, "alpha": 62.09, "beta": 89.97, "gamma": 60.62}, "sites": [["Mn", "1a", 0, 0, 0], ["Sb", "1a", 0.2098, 0.5802, 0.6294], ["Sb", "1a", 0.4932, 0.0098, 0.4859], ["Sb", "1a", 0.7017, 0.5938, 0.1119], ["P", "1a", 0.0991, 0.0843, 0.2974], ["P", "1a", 0.3153, 0.0802, 0.8133], ["P", "1a", 0.386, 0.5055, 0.3069], ["P", "1a", 0.5989, 0.514, 0.8068], ["P", "1a", 0.8166, 0.8005, 0.3028], ["P", "1a", 0.8922, 0.7933, 0.813], ["O", "1a", 0.0935, 0.672, 0.7904], ["O", "1a", 0.1304, 0.0386, 0.1496], ["O", "1a", 0.1377, 0.885, 0.4779], ["O", "1a", 0.1757, 0.0106, 0.8551], ["O", "1a", 0.195, 0.6576, 0.1671], ["O", "1a", 0.2357, 0.3023, 0.7931], ["O", "1a", 0.2398, 0.147, 0.3253], ["O", "1a", 0.3453, 0.1109, 0.6306], ["O", "1a", 0.3734, 0.479, 0.4925], ["O", "1a", 0.4565, 0.448, 0.7944], ["O", "1a", 0.4884, 0.2739, 0.3373], ["O", "1a", 0.5164, 0.917, 0.9602], ["O", "1a", 0.5233, 0.7293, 0.6225], ["O", "1a", 0.5355, 0.5711, 0.2669], ["O", "1a", 0.559, 0.5715, 0.954], ["O", "1a", 0.6146, 0.9125, 0.3289], ["O", "1a", 0.7393, 0.904, 0.637], ["O", "1a", 0.8039, 0.3441, 0.8451], ["O", "1a", 0.8349, 0.6287, 0.2656], ["O", "1a", 0.836, 0.9745, 0.1562], ["O", "1a", 0.8671, 0.9613, 0.8509], ["O", "1a", 0.8787, 0.6087, 0.9656], ["O", "1a", 0.8901, 0.2734, 0.2588], ["O", "1a", 0.9721, 0.6595, 0.4864]], "relaxed_in": "r²SCAN+U (U = 1.7 eV on Mn)", "starting_structure": "a calculated one from the Materials Project"}, "values": {"gap_slope_with_pressure_meV_per_GPa": null, "gap_slope_with_log_volume_eV": null, "least_direct_gap_slope_with_log_volume_eV": null, "log_moment_slope_with_log_volume": null, "hydrostatic_bulk_modulus_GPa": null}, "ground_state": {"method": "r²SCAN+U", "program": "dft", "energy_above_hull_meV_per_atom": 0, "band_gap_eV": 1.49, "band_gap_with_spin_orbit_eV": 1.49, "magnetic_order": "ferromagnetic", "kind_of_order_is_decided_in_this_method": false}, "notes_on_the_results": {"notes": ["Under pressure the cell's shape doesn't follow smoothly, so the numbers that follow may be far off, and don't count as results. With 2% less and more volume (steps of 0.02 in ln V), and the shape and atoms relaxed, in the same magnetic order, the pressure changes by +1.48 and −1.40 GPa, which is a bulk modulus of 72.0 GPa. Each 1% of volume changes a by 0.40%, b by 0.31% and c by 0.24%, and the angles too. The r²SCAN+U gap changes by +21 meV when squeezed and by −25 meV when stretched, so dE/d ln V is −1.16 eV and dE/dP is 16.2 meV per GPa. The least direct gap changes by +23 meV when squeezed and by −22 meV when stretched, so its dE/d ln V is −1.13 eV and its dE/dP is 15.6 meV per GPa. The integral of the spin density's size, which is 0.12 μB per atom, changes by −0.13% when squeezed and by +0.08% when stretched, so d ln m/d ln V is 0.05. The net moment doesn't change.", "The remaining notes are on the crystal's structure and ground state.", "The crystal's relaxation began in space group R3 with 34 atoms in the primitive cell, and didn't keep that symmetry.", "The magnetic order is undecided, since the lowest states are too close to rank with confidence. The spins lie 8.3 Å or more apart and hardly couple, so they would be paramagnetic at all but the lowest temperatures."]}, "run_times": {"this_property": ["r²SCAN+U relaxation in a fixed cell, 11 runs (34 atoms, 108 k-points, spin-polarised): from 70 s (1 step) to 9.9 min (9 steps) on 16 vCPUs, summing to 68 min.", "r²SCAN+U single point with band energies, 3 runs (34 atoms, 108 k-points, bands at 48 k-points, spin-polarised): 74 s to 3.4 min each on 16 vCPUs, summing to 7.7 min.", "Together these used 20 vCPU-hours."]}}